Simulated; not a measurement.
{"material": "amorphous Ta₅₀Ti₃₅Pb₁₅ oxide", "nominal_atomic_percent": {"O": 67.74, "Pb": 4.84, "Ta": 16.13, "Ti": 11.29}, "how_its_cells_were_made": "The learned potential PET-MAD-S 1.6 cooled 6 melts of about 99 atoms (starting temperature 3800 to 4400 K) at 85 to 98 K/ps, with its pressure corrected to DFT's, to 45% of their starting temperature, and then to 300 K in a few ps. VASP, in r²SCAN+rVV10 without spin, then relaxed each glass's atoms and volume at 0 K. Springs kept the hot anions from pairing. So fast a quench leaves more disorder than a real glass has, and the composition may really crystallise or unmix.", "cell": "Number 6 of 6. One cell's values scatter about the glass's.", "atoms_in_the_cell": {"O": 67, "Pb": 5, "Ta": 16, "Ti": 11}, "structure": {"method": "A learned potential's quench, last relaxed in r²SCAN+rVV10 by our DFT code.", "cubic_cell_side_angstrom": 11.154, "positions_angstrom": {"O": [[1.05, 3.97, 7.5], [3.17, 9.52, 9.9], [5.3, 5.3, 8.47], [7.61, 1.18, 7.65], [8.89, 8.16, 3.26], [2.29, 9.48, 1.03], [6.13, 10.12, 4.42], [2.7, 0.84, 9.38], [9.53, 7.59, 9.94], [3.37, 7.99, 4.42], [2.6, 1.92, 4.09], [7.03, 9.11, 9.82], [4.97, 6.29, 6.02], [10.43, 4.93, 10.52], [1.53, 7.97, 6.46], [7.3, 7.18, 8.04], [1.54, 5.1, 2.1], [4.06, 5.58, 3.49], [0.09, 1.97, 8.9], [7.4, 5.72, 5.42], [7.84, 1.94, 1.96], [2.47, 1.87, 6.76], [7.08, 0.87, 10.51], [8.36, 11.12, 5.04], [10.33, 5.37, 5.85], [6.64, 2.04, 5.18], [0.82, 8.15, 10.48], [0.09, 6.41, 8.16], [10.54, 0.23, 6.84], [7.25, 5.44, 10.32], [4.1, 0.51, 0.79], [2.17, 10.56, 7.19], [3.62, 10.83, 3.69], [3.13, 7.09, 1.57], [9.55, 2.83, 6.83], [10.98, 9.24, 8.46], [5.38, 1.86, 2.95], [8.97, 2.44, 9.75], [9.22, 10.86, 0.41], [6.41, 4.45, 3.19], [5.23, 0.1, 8.82], [9.13, 10.8, 9.09], [10.46, 10.49, 3.02], [10.32, 9.16, 5.5], [10.26, 2.34, 0.78], [4.53, 0.17, 6.2], [4.18, 7.17, 10.14], [5.01, 9.13, 1.84], [2.76, 6.1, 7.65], [1.13, 10.74, 5.06], [6.01, 7.54, 3.74], [1.91, 5.75, 5.1], [0.83, 7.63, 3.19], [3.22, 3.12, 1.71], [0.53, 10.86, 10.55], [7.55, 4.34, 7.44], [6.9, 10.04, 7.15], [1.47, 3.22, 10.58], [7.3, 7.59, 0.67], [1.72, 0.96, 1.6], [4.07, 8.69, 7.36], [1.9, 5.98, 10.46], [3.38, 3.66, 8.78], [4.07, 4.68, 10.98], [10.22, 8.7, 0.96], [10.66, 1.78, 4.48], [8.65, 3.53, 4.2]], "Pb": [[8.11, 8.3, 5.39], [0.46, 2.74, 2.75], [6.59, 3.38, 9.35], [7.49, 9.5, 1.78], [5.57, 6.01, 1.15]], "Ta": [[3.7, 10.33, 8.32], [2.02, 2.5, 8.46], [2.36, 11.13, 0.14], [3.7, 1.44, 2.42], [2.25, 6.38, 3.31], [10.25, 0.05, 4.74], [0.51, 9.51, 6.8], [2.66, 7.88, 11.09], [4.69, 9.15, 3.58], [6.56, 0.25, 5.83], [7.11, 10.78, 9.01], [7.7, 7.22, 10.02], [8.81, 4.31, 5.84], [9.56, 1.39, 8.0], [10.36, 9.64, 10.38], [2.75, 0.56, 5.37]], "Ti": [[0.05, 6.48, 9.89], [3.32, 7.34, 6.37], [3.69, 5.54, 9.23], [8.57, 1.38, 0.38], [0.9, 5.53, 6.73], [7.02, 2.76, 3.43], [6.48, 5.86, 7.19], [10.51, 8.66, 2.72], [2.46, 4.33, 0.57], [5.67, 5.86, 4.27], [10.67, 3.15, 10.4]]}}, "density": {"method": "The volume that VASP's r²SCAN+rVV10 gave after the learned potential's quench.", "known_error": "It was 4% from the measured density (root mean square) in 45 oxide glasses and dense films.", "g_per_cm3": 6.62}, "thermal_conductivity": {"method": "Calculated by the harmonic theory of Allen and Feldman, in r²SCAN+rVV10 without spin, by our plane-wave PAW DFT code. That relaxed the cell's atoms again at its volume, to 0.003 eV/Å, and found its force constants by perturbation theory, at 500 eV and Γ. They were interpolated to 4×4×4 wavevectors, with the long-ranged forces of the Born charges. A mode's diffusivity sums its couplings to the others by the heat flux, and we gave that sum's delta function a Gaussian's standard deviation of 1.1 meV, which is four spacings of the lower half of the modes. The modes have Bose–Einstein statistics, and the structure is frozen at every temperature. Anharmonicity, the long free paths of sound waves, any electrons' heat and a film's interfaces are left out.", "known_error": "It usually reads low, and it failed its check on films. For about 55 bulk oxide glasses at room temperature, it gave a median 0.8 of the measured value, and 0.65 to 1.1 for eight in ten. About a quarter of those were measured as diffusivities, which we multiplied by our own heat capacities. For 19 oxide and nitride films the median was 0.8 too, but that range was 0.5 to 1.6, and it predicted the changes between one laboratory's films no better than assuming none. In–Zn and In–Ga–Zn oxides read 0.45 to 0.75, and no oxide of Hf or Zr could be checked. Other temperatures are nearly unchecked, and the cold values can be much lower still, as Si₃N₄'s was at 100 K.", "at_300_k_w_per_m_k": 0.701, "along_x_y_and_z_at_300_k_w_per_m_k": [0.68, 0.692, 0.73], "by_temperature_w_per_m_k": {"100 K": 0.35, "150 K": 0.483, "200 K": 0.58, "250 K": 0.65, "300 K": 0.701, "400 K": 0.767, "500 K": 0.805, "600 K": 0.829}}, "dielectric_response": {"method": "Perturbation theory in r²SCAN+rVV10 by our DFT code, on a shifted 2×2×2 mesh, with the ions' part from the harmonic modes at Γ. One soft mode can dominate that part in a cell.", "known_error": "These weren't themselves checked against measurements. In 356 oxide cells both constants were a median 2% above those of a method in VASP, whose static constant erred by about 25% against measured oxides. That one was 1.6 to 1.8 times too high for five of nine films with much La or Zr, and only 0.4 to 0.6 of the four highest measured constants, those of Nb₂O₅, SrTa₂O₆, LaLuO₃ and a bismuth borate.", "electronic_dielectric_constant": 4.64, "static_dielectric_constant": 26.2, "mean_born_charges_e": {"O": -2.6, "Pb": 3.33, "Ta": 6.31, "Ti": 5.13}}, "run_times": ["r²SCAN+rVV10 relaxation, perturbation theory with a field and Allen–Feldman sums in our DFT code (99 atoms): 937 s on 16 vCPUs (AMD EPYC)."]}